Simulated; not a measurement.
{"formula": "MnCr2RuO8", "space_group": "Cmmm", "property": "orbital make-up of the electronic states", "method": {"name": "r²SCAN+U (U = 1.7 eV on Mn and 1 eV on Cr), with Löwdin's projections of the states", "program": "our DFT code", "known_error": "In our tests on eleven compounds of Cr to Ni, VASP's U, which acts on other orbitals than our DFT code's, gave the d states 1 to 9 points more of the valence edge, in one made the lowest empty state another band's, and moved the d states' centre up by up to 0.4 eV and the anion's p down by up to 0.6 in the five where those were compared, while another choice of orbitals often changes a share by 10 to 60% of itself."}, "notes": ["Our DFT code projects the states on free atoms' orbitals, made orthogonal by Löwdin's method, and our own script averages over energy, so counts and shares are approximate.", "A shell's centre is the mean energy of the middle 80% of its filled states, over all its element's atoms, and its marks are the means around their 10% and 90% points. Its count includes its share of the bonds, so a formally empty shell has one too.", "What a shell has below the lowest energy that is counted, as in the 2s bands of N, O and F, is left out, so its count can be short.", "Energies are from the Fermi level, and states are counted down to −12 eV. A shell may have gaps between its marks, so its centre is a mean and needn't be a level. Weight in a distant band can pull a mark far out, and the centre too.", "The U lowers the filled states of the shell that it acts on and raises the empty ones, so these figures depend on its size.", "Densities of states are of both spins, and are converged to about 5%, except beside narrow peaks and in dips. Those at the Fermi level are averaged over about 0.1 eV, so beside a steep edge they take in its tail.", "The rest of the states lies in shells that aren't named, such as most elements' outer s, or in no orbital, as between the atoms. Most metals' empty p shells aren't projected on, so their neighbours' counts and shares take in part of that weight.", "The remaining notes are on the crystal's structure and ground state.", "r²SCAN+U can choose the wrong magnetic order, or give one to a crystal that really has none."], "caution": "The crystal's structure or ground state is in some doubt; see the notes after the results.", "structure": {"cell": {"a": 6.279, "b": 6.354, "c": 5.885}, "sites": [["Mn", "2a", 0, 0, 0], ["Cr", "4l", 0, 0.5, 0.2451], ["Ru", "2d", 0, 0, 0.5], ["O", "4g", 0.3025, 0, 0], ["O", "4h", 0.306, 0, 0.5], ["O", "8n", 0, 0.1949, 0.2464]], "relaxed_in": "r²SCAN+U (U = 1.7 eV on Mn and 1 eV on Cr)", "starting_structure": "a calculated one from the Alexandria database"}, "values": {"filled_shells": {"Mn 3d": {"electrons_per_atom": 4.8, "centre_eV": -4.75, "lower_mark_eV": -6.7, "upper_mark_eV": -1.9}, "Cr 3d": {"electrons_per_atom": 4.0, "centre_eV": -3.04, "lower_mark_eV": -6.3, "upper_mark_eV": -0.6}, "Ru 4d": {"electrons_per_atom": 5.7, "centre_eV": -4.04, "lower_mark_eV": -7.1, "upper_mark_eV": -0.5}, "O 2p": {"electrons_per_atom": 4.9, "centre_eV": -3.97, "lower_mark_eV": -6.6, "upper_mark_eV": -1.4}}, "states_at_the_fermi_level_per_eV_per_atom": 0.33, "mean_states_per_eV_per_atom_in_ranges_from_the_fermi_level": {"−1.5 to 0 eV": 0.5, "−0.3 to 0 eV": 0.32, "0 to 0.3 eV": 0.23, "0 to 1.5 eV": 0.26}, "shares_at_the_fermi_level_percent": {"O 2p": 38, "Cr 3d": 33, "Ru 4d": 22, "Mn 3d": 4, "the rest": 3}, "states_at_the_fermi_level_per_eV_per_atom_of_its_element": {"Mn 3d": 0.14, "Cr 3d": 0.66, "Ru 4d": 0.88, "O 2p": 0.19}}, "ground_state": {"method": "r²SCAN+U", "program": "our DFT code", "energy_above_hull_meV_per_atom": 17, "magnetic_order": "antiferromagnetic", "kind_of_order_is_decided_in_this_method": false}, "notes_on_the_results": {"notes": ["Within 1.5 eV of the Fermi level the density of states, per eV and atom and averaged over about 0.1 eV, is highest (0.70) at −1.20 eV. Within 1.5 eV of the Fermi level it is lowest (0.14) at +0.25 eV.", "The remaining notes are on the crystal's structure and ground state.", "The magnetic order is undecided, since the lowest states are too close to rank with confidence.", "The electrons with a U may settle in several states, and this is the lowest that a search found in this cell.", "The crystal comes out as a metal with its U, which suits insulators: a U favours moments, and an order of charges or orbitals that would open a gap can be missed.", "The ground state leaves out spin–orbit coupling, which is strong on Ru, and can change or remove the moments, and with them the order and any gap."]}, "run_times": {"this_property": ["Our DFT code, r²SCAN+U single point with density of states (24 atoms, 6×6×6 k-mesh, 11×11×11 k-mesh for the density of states, spin-polarised): 2.0 min on 16 vCPUs (AMD EPYC)."]}}